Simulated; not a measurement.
{"formula": "Y3RuPt2", "space_group": "Cmmm", "property": "relaxed structure and formation energy", "method": {"name": "r²SCAN", "program": "our DFT code", "known_error": "On alloys and other crystals with few anions or none in our tests, it missed measured formation enthalpies by 0.05 eV per atom and volumes by 1.5% on average. Its competing phases and elements may have used any of our builds. Put on one zero, their energies agreed within 0.13 meV per atom in nine of ten, but about one magnetic run in fifty ended in another state."}, "notes": ["A learned potential took the relaxation's first steps, and DFT finished it. No distortion of lower symmetry was looked for, except any that an order of spins or orbitals brings, so the crystal may be unstable against one.", "The values with spin–orbit coupling rest on a further run, with no atom moved. All the others leave it out. In our tests on six compounds, our DFT code and VASP differed by 0.01 eV per atom on average in the coupling's effect on the formation energy.", "The hull is built from a list of measured and predicted phases of these elements, in the same method. Most of those were relaxed by a learned potential and then loosely by DFT, which in a few left the potential's cell as it was.", "In our tests the cohesive energies of 22 transition metals missed by 0.4 eV per atom on average, and a compound carries its elements' errors in proportion.", "The states at the Fermi level are averaged over about 0.1 eV.", "A label such as Y1 counts that element's sites, in the structure's order.", "The formation energy is relative to hcp Y (ferromagnetic in r²SCAN, unlike the real metal; the moments lower that metal by about 40 meV per Y atom), hcp Ru and fcc Pt.", "Our list of phases has no other structure of this formula, so none was compared."], "structure": {"cell": {"a": 4.863, "b": 14.572, "c": 6.959}, "sites": [["Y", "4k", 0, 0, 0.2479], ["Y", "8n", 0, 0.3317, 0.2458], ["Ru", "4i", 0, 0.1671, 0], ["Pt", "2b", 0.5, 0, 0], ["Pt", "2c", 0.5, 0, 0.5], ["Pt", "4j", 0, 0.1655, 0.5]], "relaxed_in": "r²SCAN", "before_relaxation": {"source": "a calculated one from the Alexandria database", "space_group": "Cmmm", "cell": {"a": 4.876, "b": 14.603, "c": 7.039}, "sites": [["Y", "4k", 0, 0, 0.2474], ["Y", "8n", 0, 0.331, 0.2456], ["Ru", "4i", 0, 0.167, 0], ["Pt", "2b", 0.5, 0, 0], ["Pt", "2c", 0.5, 0, 0.5], ["Pt", "4j", 0, 0.165, 0.5]]}}, "values": {"formation_energy_eV_per_atom": -0.98, "energy_above_hull_meV_per_atom": 37, "cohesive_energy_eV_per_atom": 5.98, "band_gap_eV": 0.0, "states_at_fermi_level_per_eV_per_atom": 0.49, "unenhanced_sommerfeld_coefficient_mJ_per_K2_per_mol_of_atoms": 1.15, "density_g_per_cm3": 10.21, "volume_Å3_per_atom": 20.54, "magnetic_order": "none", "formation_energy_with_spin_orbit_eV_per_atom": -0.954, "band_gap_with_spin_orbit_eV": 0.0, "states_at_fermi_level_with_spin_orbit_per_eV_per_atom": 0.47, "dimensions_of_bonding": 3, "is_polar": false, "nearest_neighbours_Å": {"Y–Ru": 2.95, "Y–Pt": 2.98}, "neighbours": {"Y1": "6 Pt (4 at 2.98 and 2 at 3.00 Å), 2 Ru at 2.98 Å and 6 Y (5 at 3.45 and 1 at 3.51 Å)", "Y2": "3 Ru (1 at 2.95 and 2 at 2.97 Å), 5 Pt at 2.99 to 3.02 Å and 6 Y at 3.40 to 3.54 Å", "Ru": "8 Y (2 at 2.95, 4 at 2.97 and 2 at 2.98 Å), 2 Ru at 3.43 Å and 4 Pt (2 at 3.44 and 2 at 3.48 Å)", "Pt1": "8 Y (4 at 2.98 and 4 at 2.99 Å), 4 Ru at 3.44 Å and 2 Pt at 3.48 Å", "Pt2": "8 Y (4 at 3.00 and 4 at 3.02 Å) and 6 Pt (4 at 3.42 and 2 at 3.48 Å)", "Pt3": "8 Y (2 at 2.98, 2 at 3.00 and 4 at 3.01 Å), 4 Pt (2 at 3.42 and 2 at 3.46 Å) and 2 Ru at 3.48 Å"}, "lowest_mixture_of_other_formulas": [{"formula": "Y2RuPt", "space_group": "P4/mmm", "share_of_atoms": 0.667, "formation_energy_eV_per_atom": -0.85, "structure_is_from": "Alexandria"}, {"formula": "YPt", "space_group": "Pnma", "share_of_atoms": 0.333, "formation_energy_eV_per_atom": -1.351, "structure_is_from": "the Materials Project"}], "energy_above_that_mixture_meV_per_atom": 37}, "notes_on_the_results": {"notes": ["Weak moments appear on a coarse mesh of k-points, but not on the finest."]}, "run_times": {"relaxation_and_ground_state": ["The learned potential PET-MAD, first guess at the structure, which DFT may not use (12 atoms): 14 s on 4 vCPUs (AMD EPYC).", "Our DFT code, r²SCAN single point, 6 runs (12 atoms): from 24 s (144 k-points, light settings) to 99 s (144 k-points, spin-polarised, light settings) on 4 vCPUs (Intel Xeon), summing to 5.2 min.", "Our DFT code, r²SCAN single point, 11 runs: from 11 s (12 atoms, 360 k-points) to 65 s (24 atoms, 72 k-points, spin-polarised, light settings) on 16 vCPUs, summing to 7.6 min.", "Our DFT code, r²SCAN relaxation, 8 runs: from 18 s (12 atoms, 360 k-points, 5 steps) to 5.4 min (24 atoms, 80 k-points, spin-polarised, 11 steps) on 16 vCPUs (Intel Xeon), summing to 13 min.", "Our DFT code, r²SCAN single point, 3 runs (24 atoms, 80 k-points, spin-polarised, light settings): 51 to 69 s each on 16 vCPUs (Intel Xeon), summing to 3.1 min.", "Our DFT code, r²SCAN single point with band energies (12 atoms, 192 k-points, bands at 190 k-points): 34 s on 16 vCPUs (Intel Xeon).", "Our DFT code, r²SCAN single point with density of states (12 atoms, 72 k-points, 576-point k-mesh for the density of states): 14 s on 16 vCPUs (Intel Xeon).", "Our DFT code, r²SCAN+SOC single point with density of states (12 atoms, 72 k-points, 576-point k-mesh for the density of states): 57 s on 16 vCPUs (Intel Xeon).", "Together these used 7.1 vCPU-hours."]}}